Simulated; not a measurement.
{"formula": "Na3YPa2Se6", "space_group": "C2/m", "property": "relaxed structure and formation energy", "method": {"name": "r²SCAN+rVV10", "program": "dft", "known_error": "On compounds of Pa to Cm in our tests, with or without rVV10, it missed over 50 measured formation enthalpies by 0.07 to 0.08 eV per atom and 147 volumes by 2.2% on average. Its competing phases and elements may have used any of our builds. Put on one zero, their energies agreed within 0.13 meV per atom in nine of ten, but about one magnetic run in fifty ended in another state."}, "notes": ["A learned potential took the relaxation's first steps, and DFT finished it. No distortion of lower symmetry was looked for, except any that an order of spins or orbitals brings, so the crystal may be unstable against one.", "The values with spin–orbit coupling rest on a further run, with no atom moved and the spins started along c. All the others leave it out. With Pa to Cm we haven't tested the coupling's effect on the formation energy against measurement, and it can differ much between functionals and between programs.", "The hull is built from a list of measured and predicted phases of these elements, in the same method. Most of those were relaxed by a learned potential and then loosely by DFT, which in a few left the potential's cell as it was.", "In our tests the cohesive energies of 22 transition metals missed by 0.4 eV per atom on average, and a compound carries its elements' errors in proportion.", "In our tests the cohesive energies of Th to Cm missed by up to 1 eV per atom.", "A label such as Na1 counts that element's sites, in the structure's order.", "The formation energy is relative to bcc Na, hcp Y (ferromagnetic in r²SCAN+rVV10, unlike the real metal; the moments lower that metal by about 40 meV per Y atom), tetragonal Pa and trigonal Se.", "Our list of phases has no other structure of this formula, so none was compared.", "Few compounds of Pa have been made, so a missing competing phase is likelier than usual.", "A partly filled 5f shell has several states in r²SCAN, and a calculation can end in one that is up to 0.1 eV per atom above the lowest, with another gap and another ranking of the magnetic orders.", "The moments on protactinium are the spins alone, without the orbital moment, which opposes the spin and is usually as large or larger. The real moments on protactinium, and their order, may be quite different, or they may vanish.", "Protactinium has no stable isotope, so this crystal is radioactive.", "Its band edges weren't searched for again with spin–orbit coupling, so its gap with that may be too wide. Its two gaps alone don't show whether spin–orbit coupling has inverted the bands.", "r²SCAN+rVV10 can give a metal moments that are too large, or that the real one lacks, and can choose the wrong order."], "caution": "Some of these results are doubtful; see the notes after them.", "structure": {"cell": {"a": 7.109, "b": 12.383, "c": 7.379, "beta": 108.89}, "sites": [["Na", "2a", 0, 0, 0], ["Na", "4g", 0, 0.3334, 0], ["Y", "2d", 0, 0.5, 0.5], ["Pa", "4h", 0, 0.1692, 0.5], ["Se", "4i", 0.2483, 0, 0.7372], ["Se", "8j", 0.2453, 0.3361, 0.7416]], "relaxed_in": "r²SCAN+rVV10", "before_relaxation": {"source": "a calculated one from the Alexandria database", "space_group": "C2/m", "cell": {"a": 7.104, "b": 12.303, "c": 7.542, "beta": 108.3}, "sites": [["Na", "2a", 0, 0, 0], ["Na", "4g", 0, 0.3345, 0], ["Y", "2d", 0, 0.5, 0.5], ["Pa", "4h", 0, 0.1667, 0.5], ["Se", "4i", 0.2461, 0, 0.7358], ["Se", "8j", 0.245, 0.3337, 0.7362]]}}, "values": {"formation_energy_eV_per_atom": -1.641, "energy_above_hull_meV_per_atom": 40, "cohesive_energy_eV_per_atom": 4.78, "band_gap_eV": 0.0, "states_at_fermi_level_per_eV_per_atom": 0.17, "unenhanced_sommerfeld_coefficient_mJ_per_K2_per_mol_of_atoms": 0.39, "density_g_per_cm3": 5.91, "volume_Å3_per_atom": 25.61, "magnetic_order": "antiferromagnetic", "kind_of_order_is_decided_in_this_method": true, "net_moment_μB_per_formula_unit": 0.0, "formation_energy_with_spin_orbit_eV_per_atom": -1.638, "band_gap_with_spin_orbit_eV": 0.09, "dimensions_of_bonding": 3, "is_polar": false, "nearest_neighbours_Å": {"Y–Se": 2.88, "Pa–Se": 2.91, "Na–Se": 2.97}, "neighbours": {"Na1": "6 Se (4 at 2.97 and 2 at 3.01 Å) [NaSe₆ octahedron, angles 86 to 94°]", "Na2": "6 Se (2 at 2.97, 2 at 2.99 and 2 at 3.01 Å) [NaSe₆ octahedron, angles 86 to 93°]", "Y": "6 Se (2 at 2.88 and 4 at 2.89 Å) [YSe₆ octahedron]", "Pa": "6 Se (2 at 2.91, 2 at 2.92 and 2 at 2.93 Å) [PaSe₆ octahedron]", "Se1": "1 Y at 2.88 Å, 2 Pa at 2.93 Å and 3 Na (2 at 2.99 and 1 at 3.01 Å)", "Se2": "1 Y at 2.89 Å, 2 Pa at 2.91 and 2.92 Å and 3 Na (2 at 2.97 and 1 at 3.01 Å)"}, "lowest_mixture_of_other_formulas": [{"formula": "Na2PaSe3", "space_group": "C2/m", "share_of_atoms": 0.5, "formation_energy_eV_per_atom": -1.581, "structure_is_from": "OQMD"}, {"formula": "NaYSe2", "space_group": "R-3m", "share_of_atoms": 0.333, "formation_energy_eV_per_atom": -1.995, "structure_is_from": "the Materials Project"}, {"formula": "PaSe", "space_group": "C2/m", "share_of_atoms": 0.167, "formation_energy_eV_per_atom": -1.358, "structure_is_by_analogy": true}], "energy_above_that_mixture_meV_per_atom": 40}, "notes_on_the_results": {"notes": ["The states at the Fermi level are averaged over about 0.1 eV. Its bands overlap so little that this average may be what gives it most of them, so they and the Sommerfeld coefficient are only rough.", "Through its 6 Se, each Na shares edges with 6 Na, 2 Y and 4 Pa, and corners with 2 Y and 4 Pa. Through its 6 Se, Y shares edges with 6 Na and 6 Pa, and corners with 6 Na. Through its 6 Se, Pa shares edges with 6 Na, 3 Y and 3 Pa, and corners with 6 Na.", "Any gap is under 0.05 eV, as the valence and conduction bands touch or nearly do. r²SCAN puts the filled 5f levels of protactinium too high and the empty ones too low, which can close a gap.", "Its bands, in r²SCAN+rVV10, touch or overlap only slightly, and that functional can close a real gap."]}, "run_times": {"relaxation_and_ground_state": ["The learned potential PET-MAD, first guess at the structure, which DFT may not use (12 atoms): 17 s on 4 vCPUs (AMD EPYC).", "r²SCAN+rVV10 single point (12 atoms, 32 k-points, spin-polarised): 13 s on 4 vCPUs (AMD EPYC).", "r²SCAN+rVV10 single point, 22 runs: from 8 s (12 atoms, 108 k-points, light settings) to 3.8 min (24 atoms, 60 k-points, spin-polarised, light settings) on 16 vCPUs (Intel Xeon), summing to 20 min.", "r²SCAN+rVV10 relaxation (12 atoms, 135 k-points, spin-polarised, 6 steps): 44 s on 16 vCPUs (Intel Xeon).", "r²SCAN+rVV10 single point with band energies, 3 runs (24 atoms, 144 k-points, spin-polarised): from 41 s (bands at 30 k-points) to 1.8 min (bands at 116 k-points) on 16 vCPUs, summing to 4.2 min.", "r²SCAN+rVV10 single point with density of states (24 atoms, 32 k-points, 256-point k-mesh for the density of states, spin-polarised): 81 s on 16 vCPUs (Intel Xeon).", "r²SCAN+rVV10+SOC single point with density of states (24 atoms, 32 k-points, 256-point k-mesh for the density of states): 31 min on 16 vCPUs (Intel Xeon).", "r²SCAN+rVV10+SOC single point with band energies (24 atoms, 32 k-points, bands at 12 k-points): 1.9 min on 16 vCPUs (Intel Xeon).", "Together these used 16 vCPU-hours."]}}